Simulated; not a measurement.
{"formula": "Sr6AsP3", "space_group": "P2_1/c", "property": "band gap under pressure", "method": {"name": "r²SCAN+rVV10, from cells of slightly less and more volume with the shape and atoms relaxed, at 0 K", "program": "dft", "known_error": "In our tests of r²SCAN on nine mostly stiff crystals without moments, the gap's dE/d ln V was on average 1.0 eV from the measured one and its dE/dP 7 meV per GPa, though a soft crystal's error per GPa can be many times that."}, "notes": ["The remaining notes are on the crystal's structure and ground state.", "The gap in r²SCAN+rVV10 is typically 20 to 30% too narrow, by our tests."], "structure": {"cell": {"a": 7.652, "b": 8.015, "c": 13.139, "beta": 123.58}, "sites": [["Sr", "4e", 0.0989, 0.0869, 0.2518], ["Sr", "4e", 0.292, 0.6891, 0.0975], ["Sr", "4e", 0.3856, 0.1765, 0.0541], ["As", "2a", 0, 0, 0], ["P", "2d", 0.5, 0, 0.5], ["P", "4e", 0.2889, 0.0697, 0.7706]], "relaxed_in": "r²SCAN+rVV10", "starting_structure": "a calculated one from the Alexandria database"}, "values": {"gap_slope_with_pressure_meV_per_GPa": null, "gap_slope_with_log_volume_eV": null, "least_direct_gap_slope_with_log_volume_eV": -1.87, "hydrostatic_bulk_modulus_GPa": 31.2}, "ground_state": {"method": "r²SCAN+rVV10", "program": "dft", "energy_above_hull_meV_per_atom": 64, "band_gap_eV": 1.34, "magnetic_order": "none"}, "notes_on_the_results": {"notes": ["With 2% less and more volume (steps of 0.02 in ln V), and the shape and atoms relaxed, the pressure changes by +0.64 and −0.61 GPa, which is a bulk modulus of 31.2 GPa. Each 1% of volume changes a by 0.35%, b by 0.14% and c by 0.41%, and the angles too.", "The r²SCAN+rVV10 gap changes by +20 meV when squeezed and by −38 meV when stretched. Those make no single slope, as the top of the valence bands moves to another k-point when squeezed. The squeezed side alone gives a dE/d ln V of −1.00 eV and the stretched side −1.92, and neither counts as a result.", "The least direct gap changes by +37 meV when squeezed and by −38 meV when stretched, so its dE/d ln V is −1.87 eV and its dE/dP is 60.1 meV per GPa."]}, "run_times": {"this_property": ["r²SCAN+rVV10 relaxation in a fixed cell, 9 runs (20 atoms, 60 k-points): from 17 s (1 step) to 48 s (5 steps) on 16 vCPUs, summing to 4.7 min.", "r²SCAN+rVV10 single point with band energies, 3 runs (20 atoms, 18 k-points, bands at 47 k-points): 15 to 26 s each on 16 vCPUs (Intel Xeon), summing to 59 s.", "Together these used 91 vCPU-minutes."]}}